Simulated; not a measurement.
{"formula": "Y5Ru19P12", "space_group": "P-62m", "property": "Mössbauer parameters", "of": {"nucleus": "99Ru"}, "method": {"name": "r²SCAN", "program": "dft", "known_error": "In our tests its isomer shifts missed 11 measured ones by 0.06 mm/s on average, of a range of 1.9."}, "notes": ["The parameters are for atoms at rest. Velocities are for the γ ray of 89.4 keV. The coupling is eQVzz, for the excited level's tabulated quadrupole moment Q of +231 mb (Stone, IAEA, INDC(NDS)-0833, 2021). A site's number counts its element's sites in the structure's order.", "The isomer shift is against Ru metal, from the density at the nucleus by a straight line that is fitted to the measured shifts of 11 sites. Four of those are complex ions, which we calculated in salts of our own choice. We haven't compared this nucleus's calculated couplings with measured ones."], "structure": {"cell": {"a": 12.448, "c": 3.964}, "sites": [["Y", "2c", "1/3", "2/3", 0], ["Y", "3g", 0.1837, 0, 0.5], ["Ru", "1a", 0, 0, 0], ["Ru", "3f", 0.5547, 0, 0], ["Ru", "3g", 0.7169, 0, 0.5], ["Ru", "6j", 0.185, 0.8075, 0], ["Ru", "6k", 0.1255, 0.4923, 0.5], ["P", "3f", 0.3733, 0, 0], ["P", "3f", 0.8149, 0, 0], ["P", "6k", 0.1716, 0.6945, 0.5]], "relaxed_in": "r²SCAN", "starting_structure": "a calculated one from the Materials Project"}, "values": {"sites": {"Ru1": {"isomer_shift_mm_per_s": -0.08, "quadrupole_coupling_mm_per_s": 1.18, "Vzz_1e21_V_per_m2": 15.2, "asymmetry": 0, "Vzz_axis": "along c"}, "Ru2": {"isomer_shift_mm_per_s": -0.65, "quadrupole_coupling_mm_per_s": -0.69, "Vzz_1e21_V_per_m2": -8.93, "asymmetry": 0.69, "Vzz_axis": "at right angles to c (towards a neighbouring P)"}, "Ru3": {"isomer_shift_mm_per_s": -0.29, "quadrupole_coupling_mm_per_s": 0.35, "Vzz_1e21_V_per_m2": 4.46, "asymmetry": 0.38, "Vzz_axis": "at right angles to c"}, "Ru4": {"isomer_shift_mm_per_s": -0.37, "quadrupole_coupling_mm_per_s": 0.41, "Vzz_1e21_V_per_m2": 5.29, "asymmetry": 0.04, "Vzz_axis": "at right angles to c"}, "Ru5": {"isomer_shift_mm_per_s": -0.39, "quadrupole_coupling_mm_per_s": 0.27, "Vzz_1e21_V_per_m2": 3.43, "asymmetry": 0.53, "Vzz_axis": "at right angles to c"}}, "mean_isomer_shift_mm_per_s": -0.39}, "ground_state": {"method": "r²SCAN", "program": "dft", "energy_above_hull_meV_per_atom": 0, "magnetic_order": "none"}, "notes_on_the_results": {"notes": ["By Löwdin's projections, Ru1's d orbitals hold 7.67 electrons, and dxy + dx²−y² − (dxz + dyz)/2 − dz² is −0.23, with z along the axis of Vzz; Ru2's d orbitals hold 7.40 electrons, and dxy + dx²−y² − (dxz + dyz)/2 − dz² is 0.00, with z along the axis of Vzz; Ru4's d orbitals hold 7.50 electrons, and dxy + dx²−y² − (dxz + dyz)/2 − dz² is −0.14, with z along the axis of Vzz. These counts move charge from anions to cations, so they compare only between sites with like neighbours, and to about 0.03 electron. A positive imbalance makes Vzz more positive, but uneven p orbitals, which aren't counted, often outweigh it."]}, "run_times": {"this_property": ["r²SCAN single point with electric field gradients, 2 runs (36 atoms): 35 s (176 k-points) and 48 s (325 k-points) on 16 vCPUs (AMD EPYC).", "r²SCAN single point (36 atoms, 208 k-points): 67 s on 16 vCPUs (AMD EPYC).", "Together these used 40 vCPU-minutes."]}}